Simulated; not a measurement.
{"fragment": "I", "formula": "I", "covered_by": "O*, 10 in the cell, or 9.8 a nm²", "face": "Ru(0001)", "about": "Part of a network of reactions for the thermal atomic layer deposition of Ru on itself. The slab was cut from the crystal at rev-vdW-DF2's lattice (a = 2.711, c = 4.276 Å), and is 6.4 Å thick, with its lowest 50% of atoms held. In rev-vdW-DF2's tests of this slab with Cl, CO and an adatom, a finer k-mesh than the energies' moved an energy of adsorption by up to 0.01 eV (0.5%), a wider cell (where the site was the same) by 0.01 eV (0.6%), and more held layers by 0.07 eV (3.3%), where the percentages are of those energies' mean size.", "method": "Plane-wave PAW DFT in our DFT code. rev-vdW-DF2 made the structures and vibrations, from starts that learned potentials proposed, and r²SCAN+rVV10, optB88-vdW and RPBE are single points on those structures. optB88-vdW is close kin to rev-vdW-DF2, so their agreement shows little. RPBE has no dispersion, so it binds large fragments too weakly, to the slab and to each other. A star marks what is adsorbed. Energies are electronic, with no zero-point energy unless they say so. PET-MAD ran with D3 dispersion. The slab is Ru64, with its lowest 32 atoms held, in a cell of 1.02 nm² by 22.5 Å, with a dipole correction. Its k-mesh is 2×2 shifted for structures and 3×3 shifted for energies, which are extrapolated from a Gaussian smearing of 0.2 eV. Each energy had a search for lower electronic states. rev-vdW-DF2's also tested for a magnet, and the other methods have spin only where it found one. In a bond or a structure the slab's atoms are marked (s) and the layer's (l), and z is from the slab's highest atom under the layer alone. Atoms count as bonded within 1.22 times the sum of their covalent radii plus 0.1 Å, and hollows of different stacking aren't told apart. Wavenumbers are with the slab held still, so by the reduced mass the stretch of a bond to one of its atoms is too low, by up to about half where that atom is much the lighter. The layer is held still too, so the stretch of a heavy atom's bond to one of its light atoms can be several times too low. The layer's copies are spectators, and whatever the equation names is added to them. Every structure has that same count, which stay whole on the slab but are arranged anew, and its energy is taken against the layer alone, as its own search arranged it, which needn't be the lowest way. What is added can squeeze the spectators into the rest of a small cell, which can cost more than on a wide face at this coverage. Only a metal atom that is added, bare or in a complex, may bond to spectators, and not if one of its ligands is their like. Any other bond to one counts as another species, and so as another step. Whether such a layer would form, or last at a process's temperature, isn't tested here.", "the_layer_alone_in_rev-vdW-DF2": {"copies_by_their_bonds": {"O to 3 Ru": 10}}, "known_errors": ["Against 9 binding energies of H, O and small molecules on Ru, Rh and Ir, derived from measurements, the mean absolute error was 0.33 eV (29% of the mean size) in rev-vdW-DF2, 0.49 (43%) in r²SCAN+rVV10, 0.33 (29%) in optB88-vdW and 0.29 (25%) in RPBE. In rev-vdW-DF2, all of them were too strong. RPBE's error is mostly that of NH₃ and two alkanes, which it binds too weakly or not at all. In rev-vdW-DF2, 7 differences between them of over 0.2 eV (0.61 on average) were 25% off, and 100% had the right sign. So rev-vdW-DF2 missed our pass mark (0.2 eV and 25%, with differences under 50% off and 85% right in sign). Trends between faces are barely tested. No measured case had a halogen, a precursor or a large ligand, or was on Mo or a compound.", "That check is of clean faces. Among spectators only two values were checked, water's binding among O on Ru and CO's barrier to burning among O on Rh (with 0.44 of a layer, against the measured 0.5), and the mean absolute error was 0.18 eV (20% of the mean size) in rev-vdW-DF2, 0.33 (37%) in r²SCAN+rVV10, 0.18 (21%) in optB88-vdW and 0.27 (30%) in RPBE. These are too few for a pass.", "A lower arrangement may exist. A fragment that is no step's reactant has seldom had such a start.", "Of 161 random states and tops on covered faces, a search twice as long from another seed found one lower by over 0.1 eV for 29 (18%), by 1.12 eV at most, and only a higher one for 25. It found one for 1 of the 2 that had none.", "In 14 random cases with no spin in the narrower cells, VASP's r²SCAN+rVV10 gave the saddles' heights over their two ends within 0.008 eV of this program's on average (1.0% of their mean size), and 0.04 eV at worst."], "search": "The learned potential PET-MAD relaxed 72 starts, and then 32 changes to the lowest. Some were set aside, as it bonded to a spectator (3 starts). Another learned potential relaxed the lowest again. DFT relaxed 5 of the proposed structures.", "reaction": "I(g) → I*", "its_energy_eV": {"covered": {"rev-vdW-DF2": -2.94, "r²SCAN+rVV10": -3.2, "optB88-vdW": -2.86, "RPBE": -2.07, "range": "1.13 eV, 41% of their mean size (0.34 eV without RPBE)", "signs": "agree"}, "clean": {"rev-vdW-DF2": -3.7, "r²SCAN+rVV10": -3.9, "optB88-vdW": -3.61, "RPBE": -2.98}}, "rise_from_the_clean_face_eV": {"rev-vdW-DF2": 0.76, "r²SCAN+rVV10": 0.7, "optB88-vdW": 0.75, "RPBE": 0.91, "range": "0.21 eV, 27% of their mean size (0.06 eV without RPBE)", "signs": "agree"}, "in_rev-vdW-DF2": {"bonded": "I to 3 Ru", "bonded_on_the_clean_face": "I to 3 Ru", "bonds_to_the_slab_Å": {"I1–Ru(s)": [2.74, 2.74, 2.74]}, "bader_charge_e": -0.04, "work_function_eV": {"the_layer_alone": 6.38, "with_it": 5.88}, "wavenumbers_cm-1": "69 69 135", "to_the_nearest_spectators_Å": ["I1–O(l) 4.10", "I1–O(l) 4.10", "I1–O(l) 4.10"], "structure_Å": "I1 0.00 0.00 2.10; Ru(s) 0.00 -1.55 -0.16; Ru(s) -1.35 0.78 -0.16; Ru(s) 1.34 0.78 -0.16; O(l) -3.94 -0.72 1.21; O(l) -1.35 3.77 1.21; O(l) 3.94 -0.72 1.21"}, "run_times": ["a search for a fragment's layers with the learned potential PET-MAD (82 atoms): 707 s on 16 vCPUs (AMD EPYC).", "anneals by molecular dynamics, and relaxations with a learned potential, and not DFT (74 atoms): 107 s on one shared H100.", "relaxations with a learned potential, and not DFT, 2 runs (74 to 75 atoms): 1 s each on one shared H100.", "rev-vdW-DF2 relaxation of a slab in our DFT code, 9 runs (74 to 75 atoms): 36 to 152 s each on 16 vCPUs (AMD EPYC, Intel Xeon).", "rev-vdW-DF2 single point on a slab in our DFT code, with a search for lower electronic states, 3 runs (74 to 75 atoms): 18 to 515 s each on 16 vCPUs (AMD EPYC, Intel Xeon).", "a search for a fragment's poses with the learned potential PET-MAD (65 atoms): 50 s on 16 vCPUs (AMD EPYC).", "a search for a fragment's poses among spectators with the learned potential PET-MAD (75 atoms): 89 s on 16 vCPUs (Intel Xeon).", "r²SCAN+rVV10 single point on a slab in our DFT code, with a search for lower electronic states, 2 runs (74 to 75 atoms): 125 to 143 s each on 16 vCPUs (AMD EPYC).", "optB88-vdW single point on a slab in our DFT code, with a search for lower electronic states, 2 runs (74 to 75 atoms): 40 to 98 s each on 16 vCPUs (AMD EPYC).", "RPBE single point on a slab in our DFT code, with a search for lower electronic states, 2 runs (74 to 75 atoms): 33 to 44 s each on 16 vCPUs (AMD EPYC).", "rev-vdW-DF2 force constants of an adsorbate by finite differences in our DFT code (75 atoms): 113 s on 16 vCPUs (Intel Xeon)."]}